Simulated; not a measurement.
{"formula": "Ag6Zn3Ga2", "space_group": "P-1", "property": "electric field gradients and quadrupole couplings", "method": {"name": "r²SCAN", "program": "dft", "known_error": "In our tests on 74 crystals, 83 quadrupole couplings of various elements lay typically 10% from the measured ones, and within 25% four times in five, though small ones can be far off."}, "notes": ["The gradients are for atoms at rest. Vzz is the tensor's principal value of largest size. A coupling is the size of eQVzz/h, for the isotope's tabulated quadrupole moment Q (Stone, IAEA, INDC(NDS)-0833, 2021). A site's number counts its element's sites in the structure's order."], "caution": "Some of these results are doubtful; see the notes after them.", "values": {"sites": {"Ag1": {"Vzz_1e21_V_per_m2": 2.44, "asymmetry": 0.91}, "Ag2": {"Vzz_1e21_V_per_m2": 2.81, "asymmetry": 0.57}, "Ag3": {"Vzz_1e21_V_per_m2": -4.23, "asymmetry": 0.33}, "Zn1": {"Vzz_1e21_V_per_m2": 5.49, "asymmetry": 0.75, "isotope": "67Zn", "quadrupole_coupling_size_MHz": 16.2, "highest_NQR_line_MHz": 4.46}, "Zn2": {"Vzz_1e21_V_per_m2": -1.24, "asymmetry": 0.89, "isotope": "67Zn", "quadrupole_coupling_size_MHz": 3.66, "highest_NQR_line_MHz": 0.986}, "Ga": {"Vzz_1e21_V_per_m2": 5.75, "asymmetry": 0.68, "Vzz_axis": "at 87° to its shortest bond (to Zn)", "isotope": "69Ga", "quadrupole_coupling_size_MHz": 23.8, "highest_NQR_line_MHz": 12.8}}}, "structure": {"cell": {"a": 4.962, "b": 5.3, "c": 7.673, "alpha": 89.66, "beta": 93.48, "gamma": 116.42}, "sites": [["Ag", "2i", 0.1982, 0.1885, 0.6363], ["Ag", "2i", 0.2306, 0.3606, 0.2754], ["Ag", "2i", 0.2797, 0.5976, 0.9213], ["Zn", "1a", 0, 0, 0], ["Zn", "2i", 0.2733, 0.7171, 0.5517], ["Ga", "2i", 0.3372, 0.8971, 0.2193]], "relaxed_in": "r²SCAN", "starting_structure": "a calculated one from the Alexandria database"}, "ground_state": {"method": "r²SCAN", "program": "dft", "energy_above_hull_meV_per_atom": 39, "magnetic_order": "none"}, "notes_on_the_results": {"notes": ["By Löwdin's projections, Ga's p orbital along the axis of Vzz holds 0.93 electrons, and the two across it 1.10 each on average. These counts move charge from anions to cations, so they compare only between sites with like neighbours, and to about 0.03 electron. In our tests an imbalance of under 0.2 electron followed the gradient poorly.", "At Ag1, Ag2, Ag3, Zn1 and Zn2, a coarser mesh of k-points may change the gradient by up to a quarter, or by 0.04 × 10²¹ V/m² where it is small.", "Where the asymmetry is near 1, Vzz's sign and axis say little."]}, "run_times": {"this_property": ["r²SCAN single point with electric field gradients, 2 runs (11 atoms): 29 s (504 k-points) and 44 s (1,092 k-points) on 16 vCPUs (AMD EPYC).", "r²SCAN single point (11 atoms, 504 k-points): 30 s on 16 vCPUs (AMD EPYC).", "Together these used 27 vCPU-minutes."]}}